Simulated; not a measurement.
{"formula": "Cu3VTe3Se", "space_group": "R3m", "property": "dielectric response", "method": {"name": "r²SCAN perturbation theory, at 0 K", "program": "dft", "known_error": "In our tests against measurements, in r²SCAN, electronic permittivities over 5, in transition metals' compounds, were typically 16% too high (12 crystals), and static ones under 20 in those compounds were 13% off (10, mostly measured at room temperature)."}, "notes": ["In our tests on crystals that have gaps under 1.5 eV and no Pb or Bi, the electronic permittivity was up to 40% off.", "Our six compounds of Cu had electronic permittivities 15 to 38% too high.", "The indices and the reflectance, at normal incidence, hold well below the gap and above the vibrations, and the polarisability is by Clausius and Mossotti's relation. A single permittivity is a mean over directions, and the single index and the reflectance follow from the mean electronic permittivity. The principal indices are listed lowest first, and the birefringence is their spread.", "Tensors have x along a and y in the plane of a and b, and a Born tensor is that of the atom at its site's listed position, with a row for each direction of the field.", "The listed frequencies are harmonic, at Γ and transverse, with each degenerate set given once. Stability away from Γ wasn't calculated.", "The static permittivity is for a cell that keeps its shape, so it leaves out any part from a piezoelectric strain.", "The values leave out spin–orbit coupling.", "The remaining notes are on the crystal's structure and ground state.", "r²SCAN puts Cu's and Ag's filled d levels too high, so such a compound's gap is typically 0.6 to 1.1 eV too narrow, and can close."], "caution": "Some of these results are doubtful; see the notes after them.", "structure": {"cell": {"a": 8.174, "c": 10.265}, "sites": [["Cu", "9b", 0.1638, 0.8362, 0], ["V", "3a", 0, 0, 0.1662], ["Te", "9b", 0.1704, 0.8296, 0.2496], ["Se", "3a", 0, 0, 0.9379]], "relaxed_in": "r²SCAN", "starting_structure": "a calculated one from the Materials Project"}, "values": {"static_permittivity": 10.2, "electronic_permittivity": 9.57, "ionic_permittivity": 0.64, "refractive_index": 3.09, "principal_refractive_indices": [3.032, 3.124, 3.124], "birefringence": 0.092, "reflectance_below_the_gap": 0.262, "electronic_polarisability_Å3_per_formula_unit": 35.0, "static_permittivity_tensor": [[10.3, 0, 0], [0, 10.3, 0], [0, 0, 9.95]], "electronic_permittivity_tensor": [[9.76, 0, 0], [0, 9.76, 0], [0, 0, 9.19]], "born_charges_e": [{"site": "Cu", "mean": 0.2, "tensor": [[0.21, -0.03, -0.06], [-0.03, 0.18, 0.03], [-0.06, 0.04, 0.22]]}, {"site": "V", "mean": 0.76, "tensor": [[0.77, 0, 0], [0, 0.77, 0], [0, 0, 0.74]]}, {"site": "Te", "mean": -0.27, "tensor": [[-0.99, 0.84, -0.6], [0.84, -0.03, 0.34], [-0.55, 0.32, 0.22]]}, {"site": "Se", "mean": -0.57, "tensor": [[0.18, 0, 0], [0, 0.18, 0], [0, 0, -2.07]]}], "infrared_active_frequencies_cm-1": [68, 104, 111, 151, 159, 159, 180, 180, 183, 200, 299, 329], "permittivity_that_each_adds": [0.02, 0.31, 0.21, 0.0, 0.01, 0.0, 0.0, 0.0, 0.01, 0.0, 0.05, 0.03], "other_optical_frequencies_cm-1": [64, 179], "highest_polar_longitudinal_frequency_cm-1": 331}, "ground_state": {"method": "r²SCAN", "program": "dft", "energy_above_hull_meV_per_atom": 2, "magnetic_order": "none"}, "notes_on_the_results": {"notes": ["The k-mesh may be coarse for the vibrations. It wasn't refined further, since a small error in their forces would change the static permittivity by under 4%.", "The least direct gap is only 1.08 eV in r²SCAN, whose gaps are usually too narrow, so the electronic permittivity and the figures that grow with it may be too large. In our tests r²SCAN's ε∞ was 7% above measurement in GaAs, but 29% in Cu₂O, whose band edge has d states.", "Of the 0.64 that the ions add to the mean permittivity, 0.31 comes from the vibration at 104 cm⁻¹ (kinetic energy 64% Te and 27% Cu) and 0.21 from that at 111 cm⁻¹ (42% Te, 28% Se and 22% Cu). The polar vibrations' mean frequency, weighted by what each adds and taken over inverse squares, is 115 cm⁻¹. That leaves out those under 104 cm⁻¹, which together add only 0.02.", "The lowest optical vibration's kinetic energy is 63% Te and 37% Cu, and the highest one's 71% V and 24% Se."]}, "run_times": {"this_property": ["r²SCAN DFPT Γ-point phonons, permittivity and Born charges with their ground state (8 atoms, 108 k-points, 256-point k-mesh for the density and further k-points of its own for the field's response): 55 s on 16 vCPUs (AMD EPYC)."]}}